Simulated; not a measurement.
{"formula": "MgZr2O5", "space_group": "Cmcm", "property": "surface energy and band edges", "of": {"face": "(1 1 0)", "termination": "2 O, with O at 0.27 Å beneath it as cut"}, "method": {"name": "r²SCAN on a slab, with HSE06 for the band edges that are marked so", "program": "dft", "known_error": "In our tests on ten faces, ionisation energies were on average 0.4 eV off in HSE06 and 0.8 in r²SCAN, and up to 1.1 and 1.7 too low (MgO), and seven faces' affinities 0.3 and 0.4 eV off on average, and up to 0.9 and 1.2; the surface energy is untested."}, "notes": ["The band edges are the crystal's own, and leave out the face's states in the gap.", "The cut breaks 6.9 Zr–O (2.08 Å) and 3.4 Mg–O (2.17 Å) bonds per nm², for the two new faces together.", "The slab is bare and stoichiometric. A learned potential (PET-OMat) chose its cut and starting positions, from which r²SCAN relaxed it, with its middle held. A reconstruction may have been missed.", "The remaining notes are on the crystal's structure and ground state.", "The gap in r²SCAN is typically 20 to 30% too narrow, by our tests."], "caution": "Some of these results are doubtful; see the notes after them.", "structure": {"cell": {"a": 3.975, "b": 10.375, "c": 10.458}, "sites": [["Mg", "4c", 0, 0.185, 0.25], ["Zr", "8f", 0, 0.1369, 0.5691], ["O", "4c", 0, 0.769, 0.25], ["O", "8f", 0, 0.0486, 0.1138], ["O", "8f", 0, 0.3048, 0.069]], "relaxed_in": "r²SCAN", "starting_structure": "a calculated one from the Open Quantum Materials Database", "slab": {"atoms": 80, "thickness_A": 18.6, "surface_cell": {"a": 5.56, "b": 10.46, "gamma": 90.0}}}, "values": {"surface_energy_J_per_m2": 0.96, "ionisation_energy_eV": 7.04, "electron_affinity_eV": 2.12, "ionisation_energy_hse06_eV": 7.8, "electron_affinity_hse06_eV": 1.76, "gap_at_face_eV": 4.62, "filled_surface_states_above_valence_top_eV": 0.3, "tensile_surface_stress_averaged_over_directions_N_per_m": 1.3, "outer_atoms_move_out_from_slab_middle_A": {"O": -0.09}}, "ground_state": {"method": "r²SCAN", "program": "dft", "energy_above_hull_meV_per_atom": 54, "magnetic_order": "none"}, "notes_on_the_results": {"notes": ["The surface stress isn't converged with thickness: a thinner slab gives 1.0 N/m."]}, "run_times": {"this_property": ["The learned potential PET-OMat, first guess at the structure, which DFT may not use (16 atoms): 7 s on 4 vCPUs (Intel Xeon).", "The learned potential PET-OMat, screening and relaxations of candidate slabs, 3 runs (at most 128 atoms): from 58 s (1 face) to 8.6 min (15 faces) on 16 vCPUs (AMD EPYC), summing to 11 min.", "r²SCAN relaxation in a fixed cell (48 atoms, 6 k-points, cell with vacuum, 5 steps): 3 s on one H100 GPU.", "r²SCAN relaxation in a fixed cell, 4 runs (cell with vacuum): from 25 s (32 atoms, 15 k-points, 6 steps) to 1.7 min (144 atoms, 4 k-points, 6 steps) on 16 vCPUs (AMD EPYC), summing to 3.8 min.", "r²SCAN relaxation in a fixed cell, 3 runs (cell with vacuum): from 20 s (16 atoms, 15 k-points, 5 steps) to 2.8 min (96 atoms, 4 k-points, 7 steps) on 4 vCPUs (Intel Xeon), summing to 3.9 min.", "r²SCAN single point, 9 runs: from 8 s (16 atoms, 52 k-points) to 67 s (48 atoms, 8 k-points, cell with vacuum) on 4 vCPUs, summing to 4.3 min.", "r²SCAN single point, 7 runs (cell with vacuum): from 19 s (32 atoms, 36 k-points) to 71 s (144 atoms, 4 k-points) on 16 vCPUs (AMD EPYC), summing to 4.0 min.", "r²SCAN single point (16 atoms, 108 k-points): 3 s on one H100 GPU.", "r²SCAN single point with band energies, 4 runs (cell with vacuum): from 49 s (80 atoms, 8 k-points, bands at 18 k-points) to 2.2 min (144 atoms, 4 k-points, bands at 12 k-points) on 16 vCPUs (AMD EPYC), summing to 4.9 min.", "r²SCAN single point with band energies, 2 runs (16 atoms, bands at 1 k-point): 8 s (24 k-points) and 9 s (48 k-points) on 4 vCPUs (AMD EPYC).", "HSE06 single point with band energies (16 atoms, 24 k-points, bands at 3 k-points): 24 s on 16 vCPUs (Intel Xeon).", "HSE06 single point, 3 runs (cell with vacuum): from 92 s (16 atoms, 16 k-points) to 18 min (48 atoms, 6 k-points) on 16 vCPUs (AMD EPYC), summing to 27 min.", "HSE06 single point (96 atoms, 4 k-points, cell with vacuum): 31 min on 32 vCPUs (AMD EPYC).", "Together these used 31 vCPU-hours and 6 s of an H100.", "These runs were for 4 cuts of its faces together."]}}